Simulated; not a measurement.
{"formula": "Ta4W3Mo4", "space_group": "C2/m", "property": "plasma frequency and Fermi velocity", "method": {"name": "r²SCAN", "program": "The DFT code and BoltzTraP2 26.3.1", "known_error": "In our tests on 28 metals, its plasma frequencies missed the measured ones by 13% in the median and were mostly too high, most of all in the magnets Fe and FeSn, at 1.7 and 2.6 times the measured."}, "notes": ["BoltzTraP2 interpolated the bands from 6516 irreducible k-points. The sums over the Fermi surface are at 300 K, without spin–orbit coupling. The plasma frequency is Drude's, unscreened. All electrons are taken to have one mean free path λ, which isn't calculated. Correlations that make electrons heavier are left out."], "values": {"plasma_frequency_eV": 6.03, "rms_fermi_velocity_1e5_m_per_s": 7.37, "resistivity_times_mean_free_path_1e-16_ohm_m2": 10.7, "lowest_plasma_frequency_eV": 5.26, "highest_plasma_frequency_eV": 6.84, "resistivity_times_mean_free_path_along_best_axis_1e-16_ohm_m2": 8.35, "resistivity_times_mean_free_path_along_worst_axis_1e-16_ohm_m2": 13.9}, "structure": {"cell": {"a": 28.688, "b": 4.509, "c": 2.802, "beta": 93.48}, "sites": [["Ta", "4i", 0.0899, 0, 0.7177], ["Ta", "4i", 0.2733, 0, 0.1996], ["W", "2a", 0, 0, 0], ["W", "4i", 0.3647, 0, 0.898], ["Mo", "4i", 0.1806, 0, 0.4462], ["Mo", "4i", 0.455, 0, 0.6424]], "relaxed_in": "r²SCAN", "starting_structure": "a calculated one from the Alexandria database"}, "ground_state": {"method": "r²SCAN", "program": "dft", "energy_above_hull_meV_per_atom": 76, "magnetic_order": "none"}, "notes_on_the_results": {"notes": ["The plasma frequency is 6.84 eV normal to the ab plane, 5.88 along b and 5.26 along a, with a root mean square of 6.03. On their own k-mesh, these sums have 0.42 states per eV and atom at the Fermi level.", "The resistivity times λ is 8.35 × 10⁻¹⁶ Ω m² normal to the ab plane, 11.2 along b and 13.9 along a, with a harmonic mean of 10.7."]}, "run_times": {"this_property": ["r²SCAN single point with band energies, 16 runs (11 atoms, 240 k-points): from 8 s (bands at 127 k-points) to 38 s (bands at 1,086 k-points) on 16 vCPUs (AMD EPYC), summing to 7.1 min.", "BoltzTraP2, band interpolation and Boltzmann transport, 4 runs (11 atoms): from 7 s (8 bands, 127 irreducible k-points) to 31 s (9 bands, 2,435 irreducible k-points) on 4 vCPUs (Intel Xeon), summing to 59 s.", "BoltzTraP2, band interpolation and Boltzmann transport (11 atoms, 9 bands, 6,516 irreducible k-points): 1.8 min on 32 vCPUs (AMD EPYC).", "Together these used 2.9 vCPU-hours."]}}